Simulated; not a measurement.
{"formula": "BaRu4Sb12", "space_group": "Im-3", "property": "relaxed structure and formation energy", "method": {"name": "r²SCAN", "program": "dft", "known_error": "On compounds other than oxides and halides in our tests, it missed measured formation enthalpies by 0.06 eV per atom and volumes by 1.6% on average. Its competing phases and elements may have used one too. Put on one zero, their energies agreed within 0.13 meV per atom in nine of ten, but about one magnetic run in fifty ended in another state."}, "notes": ["A learned potential took the relaxation's first steps, and DFT finished it. No distortion of lower symmetry was looked for, except any that an order of spins or orbitals brings, so the crystal may be unstable against one.", "The values with spin–orbit coupling rest on a further run, with no atom moved. All the others leave it out.", "The hull is built from a list of measured and predicted phases of these elements, in the same method. Most of those were relaxed by a learned potential and then loosely by DFT, which in a few left the potential's cell as it was.", "In our tests the cohesive energies of 22 transition metals missed by 0.4 eV per atom on average, and a compound carries its elements' errors in proportion.", "The states at the Fermi level are averaged over about 0.1 eV.", "The formation energy is relative to bcc Ba, hcp Ru and rhombohedral Sb.", "Our list of phases has no other structure of this formula, so none was compared."], "values": {"formation_energy_eV_per_atom": -0.39, "energy_above_hull_meV_per_atom": 0, "cohesive_energy_eV_per_atom": 3.79, "band_gap_eV": 0.0, "states_at_fermi_level_per_eV_per_atom": 0.38, "unenhanced_sommerfeld_coefficient_mJ_per_K2_per_mol_of_atoms": 0.89, "density_g_per_cm3": 8.07, "volume_Å3_per_atom": 24.26, "magnetic_order": "none", "formation_energy_with_spin_orbit_eV_per_atom": -0.389, "band_gap_with_spin_orbit_eV": 0.0, "states_at_fermi_level_with_spin_orbit_per_eV_per_atom": 0.43, "dimensions_of_bonding": 3, "is_polar": false, "nearest_neighbours_Å": {"Ru–Sb": 2.65, "Ba–Sb": 3.56}, "neighbours": {"Ba": "12 Sb at 3.56 Å", "Ru": "6 Sb at 2.65 Å [octahedron, angles 83 to 97°]", "Sb": "2 Ru at 2.65 Å (125° apart), 2 Sb at 2.92 and 2.99 Å and 1 Ba at 3.56 Å [4 more Sb at 3.51 Å]"}, "lowest_mixture_of_other_formulas": [{"formula": "RuSb2", "space_group": "Pnnm", "share_of_atoms": 0.706, "formation_energy_eV_per_atom": -0.286, "structure_is_from": "the Materials Project"}, {"formula": "BaSb3", "space_group": "C2/m", "share_of_atoms": 0.235, "formation_energy_eV_per_atom": -0.694, "structure_is_from": "the Materials Project"}, {"formula": "Sb", "share_of_atoms": 0.059}], "energy_above_that_mixture_meV_per_atom": -25}, "measured": ["Measured: Sommerfeld coefficient 0.53 mJ/(K²·mol of atoms) (filled skutterudite, C/T extrapolated to 0 K).", "Measured: band gap 0 eV (filled skutterudite, a metal, no gap)."], "structure": {"cell": {"a": 9.378}, "sites": [["Ba", "2a", 0, 0, 0], ["Ru", "8c", 0.25, 0.25, 0.25], ["Sb", "24g", 0, 0.1596, 0.3444]], "relaxed_in": "r²SCAN", "before_relaxation": {"source": "a calculated one from the Materials Project", "space_group": "Im-3", "cell": {"a": 9.381}, "sites": [["Ba", "2a", 0, 0, 0], ["Ru", "8c", 0.25, 0.25, 0.25], ["Sb", "24g", 0, 0.1599, 0.3445]]}}, "notes_on_the_results": {"notes": ["The relaxed crystal is itself among the listed phases, one from the Materials Project, and the Materials Project or the COD lists a sample in its space group.", "No lower state came from starting with parallel or opposed spins.", "Its Fermi level lies about 1.1 eV below a gap of about 0.5 eV, with 2 holes between them for every 17 atoms."]}, "run_times": {"relaxation_and_ground_state": ["r²SCAN single point, 4 runs (17 atoms): from 11 s (5×5×5 k-mesh, light settings) to 16 s (6×6×6 k-mesh) on 4 vCPUs (AMD EPYC), summing to 53 s.", "r²SCAN single point, 5 runs (spin-polarised, light settings): from 7 s (17 atoms, 5×5×5 k-mesh) to 20 s (34 atoms, 54 k-points) on 16 vCPUs (AMD EPYC), summing to 62 s.", "r²SCAN relaxation (17 atoms, 5×5×5 k-mesh, 5 steps): 11 s on 16 vCPUs (AMD EPYC).", "r²SCAN single point with band energies (17 atoms, 5×5×5 k-mesh, bands at 35 k-points): 11 s on 16 vCPUs (AMD EPYC).", "r²SCAN single point with density of states (17 atoms, 4×4×4 k-mesh, 8×8×8 k-mesh for the density of states): 10 s on 16 vCPUs (AMD EPYC).", "r²SCAN+SOC single point with density of states (17 atoms, 4×4×4 k-mesh, 8×8×8 k-mesh for the density of states): 30 s on 16 vCPUs (AMD EPYC).", "Together these used 37 vCPU-minutes."]}}